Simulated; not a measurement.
{"formula": "CoRuAl2", "space_group": "Fm-3m", "property": "magnetic moments under pressure", "method": {"name": "r²SCAN, from cells of slightly less and more volume with the shape and atoms relaxed, at 0 K", "program": "dft", "known_error": "In our tests of r²SCAN on three strongly magnetic metals, the net moment's fall with pressure was within 12% of the measured one in two of them, but three times too small in YFe₂, and in 29 crystals whose d ln m/d ln V was 1 or more, another meta-GGA found no magnetic order in half, and typically differed by a factor of two in the rest."}, "caution": "The crystal's structure or ground state is in some doubt; see the notes after the results.", "values": {"log_moment_slope_with_log_volume": 10.4, "hydrostatic_bulk_modulus_GPa": 184}, "structure": {"cell": {"a": 5.832}, "sites": [["Co", "4a", 0, 0, 0], ["Ru", "4b", 0.5, 0.5, 0.5], ["Al", "8c", 0.25, 0.25, 0.25]], "relaxed_in": "r²SCAN", "starting_structure": "a calculated one from the Open Quantum Materials Database"}, "ground_state": {"method": "r²SCAN", "program": "dft", "energy_above_hull_meV_per_atom": 0, "magnetic_order": "antiferromagnetic"}, "notes_on_the_results": {"notes": ["With 2% less and more volume (steps of 0.02 in ln V), and the shape and atoms relaxed, in the same magnetic order, the pressure changes by +3.83 and −3.51 GPa, which is a bulk modulus of 184 GPa.", "The integral of the spin density's size, which is 0.21 μB per atom, changes by −23.04% when squeezed and by +18.65% when stretched, so d ln m/d ln V is 10.42.", "The remaining notes are on the crystal's structure and ground state.", "Only some starts reach its moments, and DFT often gives such a metal moments that the real one lacks, so this one's may not be real."]}, "run_times": {"this_property": ["r²SCAN relaxation in a fixed cell, 6 runs (8 atoms, 864 k-points, spin-polarised): from 12 s (1 step) to 19 s (3 steps) on 16 vCPUs (AMD EPYC), summing to 86 s."]}}